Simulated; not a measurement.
{"formula": "AgGeSiP3", "space_group": "Cm", "property": "point defect", "of": {"defect": "Ge vacancy"}, "method": {"name": "HSE06 supercell at one k-point, with the atoms held where r²SCAN left them after a search in PBEsol, and corrected for its size", "program": "VASP 6.6.1, with our DFT code for the band gap and the permittivities, our DFT code for the step to the valence-band top, and pydefect 0.10.1 for the correction", "known_error": "This sort of defect wasn't checked systematically, but donors' levels deeper than 0.1 eV were 0.3 eV from measured ones on average, and anion vacancies' 0.5 eV; those tests had no host whose gap r²SCAN closes. Any check of this hybrid's levels against measurement, here or in the notes, used r²SCAN's step from the supercell's highest filled level to the valence-band top. None was repeated with the hybrid's own step, which is used here. That step is calculated in our DFT code, and is taken to be the same in VASP. At its one k-point the perfect supercell has relaxed to a structure that differs by 0.06 Å (root mean square) from the crystal's own cell. The band edges are that cell's, and the supercell's may differ, so the levels' places in the gap are less sure."}, "notes": ["Charges from +2 to −4 were calculated, in a supercell of 54 atoms whose images lie 11.3 Å apart. There, at one mean-value k-point, away from Γ, VASP relaxed 41 defect structures with PBEsol, and then, with r²SCAN, the best at each charge that the defect held. A relaxation stops, often at its first step in the second functional, once it is predicted to gain under 4 meV more in the first or 8 meV in the second, and that gain is counted. One that runs out of steps may have up to 50 meV left. The size correction (after Kumagai and Oba) uses a static permittivity of 12.0 to 12.7 by axis, from our DFT code's perturbation theory with r²SCAN. That functional gives this crystal next to no gap, so the permittivity is a rough one, from a coarse k-mesh that avoids the points of high symmetry, and with the response to a field in HSE06.", "At a charge of −2 or above, the vacancy's holes can bond the anions around it in many ways. So further starting structures brought those anions together, or moved one towards the empty site. The most promising new structures, if any, were also relaxed in r²SCAN, and count where it finds them clearly lower. A still lower one isn't ruled out.", "A shallow level's depth isn't the hybrid's own, since the model takes its mass and permittivity from the study in r²SCAN."], "caution": "Some of these results are doubtful; see the notes after them.", "structure": {"cell": {"a": 12.743, "b": 3.753, "c": 5.608, "beta": 115.89}, "sites": [["Ag", "2a", 0, 0, 0], ["Ge", "2a", 0.3336, 0, 0.3368], ["Si", "2a", 0.6635, 0, 0.665], ["P", "2a", 0.1735, 0, 0.9139], ["P", "2a", 0.5033, 0, 0.2928], ["P", "2a", 0.8218, 0, 0.5803]], "relaxed_in": "r²SCAN", "starting_structure": "a calculated one from the Open Quantum Materials Database"}, "values": {"host_band_gap_eV": 0.31, "stable_charges": null, "transition_levels": [{"charges": "0/-1", "above_valence_band_eV": null, "below_conduction_band_eV": null}, {"charges": "-1/-2", "above_valence_band_eV": 0.18, "below_conduction_band_eV": 0.13, "kind": "shallow acceptor"}]}, "ground_state": {"method": "r²SCAN", "program": "our DFT code", "energy_above_hull_meV_per_atom": 22, "magnetic_order": "none"}, "notes_on_the_results": {"notes": ["VASP then ran HSE06 on three of the defect's structures and on the perfect cell, with the atoms held. Those are the states that were stable in r²SCAN or might become so, and the hybrid hasn't tested any other charge. The valence-band top is the perfect cell's highest level, moved by HSE06's own step from its k-point to the true top, and the gap of 0.3 eV is HSE06's by our DFT code. The step from the perfect cell's highest filled level to the valence-band top is 0.51 eV, by two HSE06 runs in our DFT code on r²SCAN's structures: the perfect supercell at its one k-point, and the crystal's own cell on a k-mesh. Having only one k-point shifts that level, usually downwards through the exact exchange, and counting the step from it cancels that error.", "A hybrid can put a charge's structures and spins in another order than r²SCAN does, and tends to favour bonds between anions. So any other one that r²SCAN had relaxed was to be repeated too, if by r²SCAN's differences of energy it would come within 0.2 eV of being stable in HSE06, within 0.5 eV at a charge that HSE06 hadn't yet run, or within 0.8 eV where it has more such bonds than r²SCAN's choice. That added one run, at a charge of −2, but that changes none of the stable states.", "The level (−1/−2) is shallow: no deeper state of its hole was found, and a hydrogen-like model with a calculated band mass of 0.51 free-electron masses binds it by roughly 0.18 eV.", "At a charge of −2, one P atom nearby moves 2.0 Å, into the empty site, and then has 2 P at 2.16 to 2.22 Å and 1 Ag at 2.44 Å. At a charge of 0, one P atom nearby moves 2.4 Å, into the empty site, and then has 3 P at 2.23 to 2.31 Å and 1 Ag at 2.53 Å.", "At a charge of −2 and 0 it has in effect become P on Ge's site beside a vacancy of P. No barrier to that change was calculated, so a plain vacancy may persist, with other levels. With so narrow a gap in r²SCAN the bands are far from parabolic, so the band mass is rough, and so is a shallow level's depth. Only the nearest neighbours are listed, so longer bonds may be left out.", "The study in r²SCAN has these doubts, which the hybrid hasn't tested. With the Fermi level at the conduction-band bottom, Si on Ge's site and a distant vacancy of Si together cost 0.6 eV less, so there this vacancy may turn into such a pair.", "Separate calculations, on this crystal or similar ones, suggest that, at a charge of 0, −1, −2, −3 or −4, the vacancy may have a lower structure than this search found. So the values that this is estimated to change most aren't given, and others may be off by some tenths of an eV. The other values and notes are for the structures that were found, which may persist behind a barrier that wasn't calculated.", "The remaining notes are on the crystal's structure and ground state.", "The ground state's bands, in r²SCAN, touch or overlap only slightly, and that functional can close a real gap."]}, "run_times": {"this_property": ["Our DFT code, r²SCAN single point (6 atoms, 72 k-points): 7 s on 4 vCPUs (Intel Xeon Platinum 8375C).", "Our DFT code, HSE06 single point with band energies, 2 runs (6 atoms, 135 k-points): 49 s (bands at 5 k-points) and 71 s (bands at 4 k-points) on 16 vCPUs (AMD EPYC).", "Our DFT code, r²SCAN single point with band energies (6 atoms, 144 k-points, bands at 4 k-points): 8 s on 4 vCPUs (Intel Xeon 6975P-C).", "Our DFT code, r²SCAN DFPT permittivity and Born charges with their ground state (6 atoms, 72 k-points): 14 s on one H100 GPU.", "Our DFT code, HSE06 DFPT permittivity and Born charges with their ground state (6 atoms, 72 k-points): 8.4 min on 16 vCPUs (Intel Xeon 6975P-C).", "Our DFT code, r²SCAN DFPT Γ-point phonons with their ground state (6 atoms, 72 k-points): 19 min on 4 vCPUs (Intel Xeon Platinum 8259CL).", "pydefect, finite-size charge corrections, 38 runs: 1 to 4 s each on 4 vCPUs, summing to 91 s.", "Our DFT code, HSE06 single point of the perfect supercell for the step to the valence-band top (54 atoms, 1 k-point): 27 s on 16 vCPUs (Intel Xeon).", "Our DFT code, HSE06 single point with band edges for the step to the valence-band top (6 atoms, 175 k-points): 27 s on 16 vCPUs (Intel Xeon).", "Its runs, timed or not, include those on the perfect crystal, and the semilocal search for the defect's structures."]}}